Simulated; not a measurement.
{"formula": "MgAl2O4", "space_group": "Fd-3m", "property": "a dopant's or impurity's charge states, levels and formation energy", "of": {"defect": "Cu on Mg's site"}, "series": ["Guests on Mg's site in MgAl2O4 (Fd-3m)", "Cu on Mg's site in different crystals"], "results": {"r²SCAN": {"method": {"name": "r²SCAN supercell at one k-point, searched from several starting structures in PBEsol, corrected for its size, and set against HSE06's band edges, with the energies of the states that are stable or nearly so from a larger supercell of 182 atoms", "program": "VASP 6.6.1 for the supercells and the alignment of the band edges, and our DFT code for the host's permittivities, gap in HSE06 and competing phases, with our own scripts for the search, the relaxations and the size correction", "known_error": "As it's run here, against 45 measured levels of 3d metals on a site (19 in Si or Ge), this method was 0.21 eV off on average, or 17% of the gap (101% at worst), and mostly too high, where guessing mid-gap is 24% off. Any that it didn't find in the gap (8) count as at its edge. That missed our pass mark, since it often mistook the change from one guest to another. As it's run here, 30 levels of 3d metals were 0.19 eV from measured ones on average, or 22% of their mean depth, and mostly too high. Any that it didn't find in the gap (1) count as at its edge. The tests of the method as it's run here weren't blind: the calculation, and our rules for which values count, were refined after results on those cases had been seen, though nothing was fitted to them. With earlier builds and no larger supercell, a blind test passed our mark on 28 levels of Ti to Cu, nearly all in tetrahedral semiconductors, whose depths were 0.18 eV from measured ones on average (21% of the mean depth), though both in gaps of over 3.5 eV were 0.8 eV too high. Formation energies were checked only for 8 interstitial 3d metals in Si, and were 0.43 eV (16%) from measured ones on average, and mostly too low.", "formation_energies": "They are VASP's, all lowered by 0.13 eV, which is our DFT code's difference from it on single points at a charge of 0, each with its own elements. That is because VASP's PAW files here are lighter."}, "values": {"host_band_gap_in_HSE06_eV": 7.18, "stable_charges": [2, 1, 0, -1], "further_charges_may_be_stable": true, "transition_levels": [{"charges": "+2/+1", "above_valence_band_eV": 0.6, "below_conduction_band_eV": 6.58}, {"charges": "+1/0", "above_valence_band_eV": 1.66, "below_conduction_band_eV": 5.52}, {"charges": "0/-1", "above_valence_band_eV": 4.05, "below_conduction_band_eV": 3.13}], "formation_energy_with_fermi_level_at_valence_band_top_eV": {"+2": -1.76, "+1": -1.16, "0": 0.5, "-1": 4.55}, "formation_energy_with_fermi_level_in_mid_gap_eV": 0.5, "growth_for_these_energies": {"favours_the_defect": "most", "chemical_potentials_from_elements_at_0_K_eV": {"Cu": -0.19, "Mg": -4.87}, "in_equilibrium_with": ["solid CuO from the Materials Project", "solid Al₂O₃ from the Materials Project"]}, "unpaired_electrons": {"+2": 3, "+1": 2, "0": 1, "-1": 0}}, "bader_charges": {"method": "Bader's partition of r²SCAN's density in our DFT code, on VASP's structures and spins, in units of e. They are usually much smaller than formal charges.", "by_the_cell's_charge": {"+2": {"guest": 1.43, "atom_that_it_replaces": 1.75, "nearest_neighbours": [{"element": "O", "count": 4, "mean_charge": -1.37, "in_the_perfect_crystal": -1.73}]}, "+1": {"guest": 1.39, "atom_that_it_replaces": 1.75, "nearest_neighbours": [{"element": "O", "count": 4, "mean_charge": -1.49, "in_the_perfect_crystal": -1.73}]}, "0": {"guest": 1.21, "atom_that_it_replaces": 1.75, "nearest_neighbours": [{"element": "O", "count": 4, "mean_charge": -1.61, "in_the_perfect_crystal": -1.73}]}, "−1": {"guest": 0.67, "atom_that_it_replaces": 1.75, "nearest_neighbours": [{"element": "O", "count": 4, "mean_charge": -1.67, "in_the_perfect_crystal": -1.73}]}}}, "second_code": {"method": "Our DFT code repeated the stable states in r²SCAN as single points on VASP's structures and spins, with its own PAW files and its own energies of the elements. It then searched each for a lower electronic state, with the spin free and the atoms held. The structures, the band edges, any change in a larger supercell and any hydrogen-like estimate are taken from the first calculation, so those aren't checked.", "levels_above_valence_band": {"(+2/+1)": {"VASP_eV": 0.6, "dft_eV": 0.61, "difference_as_percent_of_the_gap": 0.2}, "(+1/0)": {"VASP_eV": 1.66, "dft_eV": 1.7, "difference_as_percent_of_the_gap": 0.6}, "(0/−1)": {"VASP_eV": 4.05, "dft_eV": 4.11, "difference_as_percent_of_the_gap": 0.9}}, "formation_energy_from_the_elements_in_mid_gap": {"VASP_eV": 5.3, "dft_eV": 5.17, "difference_as_percent": -2.4}, "search_by_charge": {"+2": "It found no state more than 0.05 eV lower.", "+1": "It found no state more than 0.05 eV lower.", "0": "It found no state more than 0.05 eV lower.", "−1": "It found no state more than 0.05 eV lower."}}, "g0w0": {"method": "Our DFT code ran G₀W₀ from r²SCAN, without spin–orbit coupling, on the host's own cell, with a k-mesh of 3×3×3, and on the defect's closed shells, with the supercell's 84 sites and one k-point. A closed shell's quasiparticle gives the level with the atoms held, and our own code corrects that for the cell's size, taking its charge as a point. VASP's energy of the relaxation that follows is added where an electron leaves, and subtracted where one arrives. A level that takes several electrons at once is the mean of its steps. These levels weren't converged in the cell's size or checked against measurements, and a d or f level can depend strongly on the functional from which G₀W₀ starts.", "host's_gap_eV": 8.76, "levels": {"(0/−1)": {"r²SCAN's_level_as_percent_of_HSE06's_gap": 56, "G₀W₀'s_level_above_its_valence_band_eV": 5.46, "as_percent_of_its_gap": 62, "steps": [{"from_charge": -1, "to_charge": 0, "G₀W₀'s_level_with_the_atoms_held_eV": 4.53, "r²SCAN's_relaxation_energy_eV": 0.92}]}}}}, "HSE06": {"method": {"name": "HSE06 supercell at one k-point, with the atoms relaxed from where r²SCAN left them after a search in PBEsol, and also from where the other hybrid did, and corrected for its size, with r²SCAN's changes of energy in a larger supercell of 182 atoms", "program": "Our DFT code, after the semilocal runs in VASP 6.6.1, with our own scripts for the search, the relaxations and the size correction", "known_error": "As it's run here, against 45 measured levels of 3d metals on a site (19 in Si or Ge), this method was 0.18 eV off on average, or 16% of the gap (101% at worst), where guessing mid-gap is 24% off. Any that it didn't find in the gap (7) count as at its edge. That missed our pass mark, since it often mistook the change from one guest to another. As it's run here, 30 levels of 3d metals were 0.18 eV from measured ones on average, or 21% of their mean depth. Any that it didn't find in the gap (5) count as at its edge. The tests of the method as it's run here weren't blind: the calculation, and our rules for which values count, were refined after results on those cases had been seen, though nothing was fitted to them."}, "values": {"host_band_gap_eV": 7.18, "stable_charges": [1, 0, -1], "transition_levels": [{"charges": "+1/0", "above_valence_band_eV": 0.96, "below_conduction_band_eV": 6.23}, {"charges": "0/-1", "above_valence_band_eV": 4.11, "below_conduction_band_eV": 3.07}], "capture_of_a_carrier": {"charge_before": -1, "captures": "hole", "zero_phonon_line_eV": 4.11, "relaxation_energy_eV": 1.04, "mean_phonon_energy_meV": 88, "huang_rhys_factor": 11.9, "classical_barrier_to_nonradiative_capture_eV": 2.25, "emission_peak_if_radiative_eV": 3.06, "emission_width_at_300_K_eV": 0.74}}}, "DD-RSH-CAM": {"method": {"name": "DD-RSH-CAM supercell at one k-point, with the atoms relaxed from where r²SCAN left them after a search in PBEsol, and also from where the other hybrid did, and corrected for its size, with r²SCAN's changes of energy in a larger supercell of 182 atoms", "program": "Our DFT code, after the semilocal runs in VASP 6.6.1, with our own scripts for the search, the relaxations and the size correction", "known_error": "As it's run here, against 42 measured levels of 3d metals on a site (19 in Si or Ge), this method was 0.23 eV off on average, or 19% of the gap (89% at worst), where guessing mid-gap is 24% off. Any that it didn't find in the gap (7) count as at its edge. That missed our pass mark, since it often mistook the change from one guest to another. It gave no value for 3 more. As it's run here, 27 levels of 3d metals were 0.44 eV from measured ones on average, or 51% of their mean depth. We count that as a miss. Any that it didn't find in the gap (7) count as at its edge. It gave no value for 3 more, which may be the harder ones. The tests of the method as it's run here weren't blind: the calculation, and our rules for which values count, were refined after results on those cases had been seen, though nothing was fitted to them."}, "values": {"host_band_gap_eV": 9.23, "stable_charges": null, "transition_levels": [{"charges": "+1/0", "above_valence_band_eV": 1.62, "below_conduction_band_eV": 7.62}, {"charges": "0/-1", "above_valence_band_eV": 6.61, "below_conduction_band_eV": 2.63}], "capture_of_a_carrier": {"charge_before": -1, "captures": "hole", "zero_phonon_line_eV": 6.61, "relaxation_energy_eV": 1.14, "mean_phonon_energy_meV": 88, "huang_rhys_factor": 12.8, "classical_barrier_to_nonradiative_capture_eV": 6.6, "emission_peak_if_radiative_eV": 5.47, "emission_width_at_300_K_eV": 0.77}}}}, "formation_energy_from_the_elements_in_mid_gap": {"about": "The guest comes from its element at 0 K, and any atom that it replaces returns to its own, so no compound limits their chemical potentials. The Fermi level is in the middle of HSE06's gap, and each method has its own lowest charge there. The elements have r²SCAN's structures and magnetic orders in each method, but for weak moments and moves worth under 0.05 eV, and any change that r²SCAN found in a larger supercell is added in each. Unless it's noted otherwise, the r²SCAN and rev-vdW-DF2 values are VASP's, shifted by our DFT code's difference from it on single points in r²SCAN. The HSE06 value comes from the same code and supercells as its levels, with no dispersion forces. The rev-vdW-DF2 value comes from single points in VASP on r²SCAN's structures and spins, at each charge within 0.5 eV of the lowest in r²SCAN. HSE06's and rev-vdW-DF2's formation energies haven't been checked against measurements.", "r²SCAN": {"program": "VASP, shifted towards our DFT code", "charge": 0, "energy_eV": 5.17}, "HSE06": {"program": "our DFT code", "charge": 0, "energy_eV": 4.72, "by_charge_with_fermi_level_at_valence_band_top_eV": {"+1": 3.77, "0": 4.72, "−1": 8.83}}, "rev-vdW-DF2": {"program": "VASP, shifted towards our DFT code", "charge": 0, "energy_eV": 5.28}, "agreement": {"on_the_sign": "they agree", "spread_eV": 0.56, "spread_as_percent_of_the_mean_size": 11}}, "explaining_quantities": {"about": "These are for the first supercell, and the charges that came out stable, except those whose energy is only an estimate. Each functional relaxes from the last one's structure, and stops once it's predicted to gain under 8 meV more (16 in r²SCAN, after its first step), so distances may be a few hundredths of an Å off its own minimum, or still the last one's. One k-point can split bonds that should be equal, by as much as 6% for a soft centre in a narrow gap, and so a splitting of that size doesn't show a real distortion. A guest's move off its site may be false too. Orbitals are Kohn–Sham ones at the supercell's one k-point, which misses the band edges, and count from that functional's own valence-band top with no correction for the cell's charge, so they aren't transition levels. The nearest atoms needn't all be bonded.", "host_band_edges_on_r²SCAN's_structure_with_the_mean_potentials_aligned": {"r²SCAN": {"valence_band_top_eV": 0.0, "conduction_band_bottom_eV": 6.2}, "HSE06": {"valence_band_top_eV": -0.86, "conduction_band_bottom_eV": 6.32}}, "host_static_permittivity_in_r²SCAN_principal_values": [8.0, 8.0, 8.0], "r²SCAN": {"moments_and_shares": "within VASP's atomic spheres", "nearest_atoms_of_the_replaced_atom_Å": {"O": [1.94, 1.94, 1.94, 1.94]}, "by_charge": {"+2": {"nearest_atoms_Å": {"O": [1.87, 1.87, 1.88, 1.88]}, "guest_off_its_site_Å": 0.01, "largest_move_of_a_host_atom_Å": 0.07, "the_cell's_moment_μB": 3, "moment_on_the_guest_μB": 1.0, "highest_filled_orbital": {"eV": -0.06, "percent_on_the_guest": 1}, "lowest_empty_orbital": {"eV": 0.37, "percent_on_the_guest": 43}}, "+1": {"nearest_atoms_Å": {"O": [1.89, 1.9, 1.91, 1.91]}, "guest_off_its_site_Å": 0.05, "largest_move_of_a_host_atom_Å": 0.07, "the_cell's_moment_μB": 2, "moment_on_the_guest_μB": 0.94, "highest_filled_orbital": {"eV": 0.21, "percent_on_the_guest": 38}, "lowest_empty_orbital": {"eV": 0.88, "percent_on_the_guest": 54}}, "0": {"nearest_atoms_Å": {"O": [1.93, 1.95, 1.96, 1.96]}, "guest_off_its_site_Å": 0.01, "largest_move_of_a_host_atom_Å": 0.05, "the_cell's_moment_μB": 1, "moment_on_the_guest_μB": 0.72, "highest_filled_orbital": {"eV": 1.22, "percent_on_the_guest": 67}, "lowest_empty_orbital": {"eV": 2.01, "percent_on_the_guest": 78}}, "-1": {"no_atom_moved_in_this_functional": true, "nearest_atoms_Å": {"O": [2.0, 2.01, 2.01, 2.01]}, "guest_off_its_site_Å": 0.01, "largest_move_of_a_host_atom_Å": 0.07, "the_cell's_moment_μB": 0, "highest_filled_orbital": {"eV": 4.13, "percent_on_the_guest": 92}, "lowest_empty_orbital": {"eV": 6.98, "percent_on_the_guest": 2}}}}, "HSE06": {"moments_and_shares": "Hirshfeld's and Voronoi's, in our DFT code", "nearest_atoms_of_the_replaced_atom_Å": {"O": [1.94, 1.94, 1.94, 1.94]}, "by_charge": {"+1": {"nearest_atoms_Å": {"O": [1.87, 1.88, 1.88, 1.88]}, "guest_off_its_site_Å": 0.05, "largest_move_of_a_host_atom_Å": 0.09, "the_cell's_moment_μB": 2, "moment_on_the_guest_μB": 1.08, "highest_filled_orbital": {"eV": -0.06, "percent_on_the_guest": 2}, "lowest_empty_orbital": {"eV": 2.03, "percent_on_the_guest": 52}}, "0": {"nearest_atoms_Å": {"O": [1.92, 1.94, 1.95, 1.96]}, "guest_off_its_site_Å": 0.02, "largest_move_of_a_host_atom_Å": 0.05, "the_cell's_moment_μB": 1, "moment_on_the_guest_μB": 0.82, "highest_filled_orbital": {"eV": 0.54, "percent_on_the_guest": 33}, "lowest_empty_orbital": {"eV": 4.12, "percent_on_the_guest": 80}}, "-1": {"nearest_atoms_Å": {"O": [2.02, 2.02, 2.02, 2.03]}, "guest_off_its_site_Å": 0.01, "largest_move_of_a_host_atom_Å": 0.08, "the_cell's_moment_μB": 0, "highest_filled_orbital": {"eV": 3.51, "percent_on_the_guest": 84}, "lowest_empty_orbital": {"eV": 7.99, "percent_on_the_guest": 2}}}}, "DD-RSH-CAM": {"moments_and_shares": "Hirshfeld's and Voronoi's, in our DFT code", "nearest_atoms_of_the_replaced_atom_Å": {"O": [1.95, 1.95, 1.95, 1.95]}, "by_charge": {"+3": {"is_settled": false, "nearest_atoms_Å": {"O": [1.78, 1.78, 1.93, 2.15]}, "guest_off_its_site_Å": 1.01, "largest_move_of_a_host_atom_Å": 1.58, "the_cell's_moment_μB": 0, "moment_on_the_guest_μB": -0.84, "highest_filled_orbital": {"eV": 0.28, "percent_on_the_guest": 9}, "lowest_empty_orbital": {"eV": 5.7, "percent_on_the_guest": 1}}, "+1": {"is_settled": false, "nearest_atoms_Å": {"O": [1.86, 1.86, 1.86, 1.89]}, "guest_off_its_site_Å": 0.03, "largest_move_of_a_host_atom_Å": 0.11, "the_cell's_moment_μB": 2, "moment_on_the_guest_μB": 1.44, "highest_filled_orbital": {"eV": -0.07, "percent_on_the_guest": 0}, "lowest_empty_orbital": {"eV": 5.11, "percent_on_the_guest": 68}}, "0": {"is_settled": false, "nearest_atoms_Å": {"O": [1.93, 1.95, 1.97, 1.98]}, "guest_off_its_site_Å": 0.03, "largest_move_of_a_host_atom_Å": 0.03, "the_cell's_moment_μB": 1, "moment_on_the_guest_μB": 0.93, "highest_filled_orbital": {"eV": 0.18, "percent_on_the_guest": 9}, "lowest_empty_orbital": {"eV": 9.34, "percent_on_the_guest": 80}}, "-1": {"is_settled": false, "nearest_atoms_Å": {"O": [2.04, 2.04, 2.05, 2.05]}, "guest_off_its_site_Å": 0.01, "largest_move_of_a_host_atom_Å": 0.1, "the_cell's_moment_μB": 0, "highest_filled_orbital": {"eV": 2.77, "percent_on_the_guest": 79}, "lowest_empty_orbital": {"eV": 10.11, "percent_on_the_guest": 2}}}}}, "structure": {"host": {"relaxed_in": "r²SCAN", "relaxed_by": "our DFT code", "origin_choice": 2, "cell": {"a": 8.085}, "sites": [["Mg", "8a", 0.125, 0.125, 0.125], ["Al", "16d", 0.5, 0.5, 0.5], ["O", "32e", 0.2636, 0.2636, 0.2636]], "starting_structure": "a measured one from the Crystallography Open Database"}, "defect_in_r²SCAN": {"supercell_vectors_Å": [[-8.085, -4.042, 4.042], [-4.042, 4.042, 8.085], [-4.042, 8.085, -4.042]], "the_16_nearest_atoms_from_the_guest_by_charge_Å": {"+2": [["O", -1.08, 1.09, -1.08], ["O", 1.08, 1.09, 1.08], ["O", -1.07, -1.09, 1.09], ["O", 1.09, -1.09, -1.08], ["Al", -0.99, 0.99, -3.08], ["O", -3.14, -0.9, -0.89], ["O", -0.89, -0.9, -3.14], ["Al", -3.08, 0.99, -0.99], ["O", -3.13, 0.89, 0.9], ["O", 0.9, 0.9, -3.13], ["Al", 1.0, -1.0, -3.08], ["Al", -3.08, -1.0, 1.0], ["Al", -1.0, -0.99, 3.09], ["O", 0.89, -0.88, 3.15], ["O", 3.15, -0.88, 0.89], ["Al", 3.09, -0.99, -1.0]], "+1": [["O", -1.14, 1.0, -1.13], ["O", 1.13, 1.03, 1.12], ["O", -1.1, -1.14, 1.07], ["O", 1.08, -1.13, -1.09], ["Al", 1.0, 3.01, 1.0], ["Al", -1.01, 3.0, -1.01], ["O", -0.9, 3.08, 0.89], ["O", 0.89, 3.08, -0.9], ["Al", 1.01, 0.96, 3.06], ["Al", 3.06, 0.96, 1.01], ["Al", -3.07, 0.94, -1.03], ["Al", -1.03, 0.94, -3.07], ["O", 0.88, 0.84, -3.15], ["Al", -1.0, -1.04, 3.05], ["O", -3.15, 0.84, 0.88], ["Al", 3.06, -1.04, -1.0]], "0": [["O", -1.14, 1.08, -1.14], ["O", -1.14, -1.09, 1.15], ["O", 1.16, -1.09, -1.14], ["O", 1.16, 1.09, 1.15], ["Al", -1.0, 3.02, -1.0], ["Al", -1.0, -3.02, 1.01], ["Al", 1.02, -3.01, -1.0], ["Al", 1.02, 3.02, 1.02], ["Al", -3.04, 1.0, -1.01], ["Al", -1.0, 0.99, -3.05], ["Al", -3.04, -1.01, 1.02], ["Al", -1.01, -1.0, 3.05], ["Al", 1.03, -1.01, -3.05], ["Al", 1.03, 1.01, 3.05], ["Al", 3.06, -1.0, -1.01], ["Al", 3.06, 1.0, 1.02]], "-1": [["O", 1.15, 1.16, 1.15], ["O", -1.16, 1.15, -1.17], ["O", -1.16, -1.16, 1.15], ["O", 1.15, -1.16, -1.17], ["Al", 1.01, 1.01, 3.01], ["Al", 3.02, 1.01, 1.0], ["Al", -1.01, -1.02, 3.01], ["Al", 3.02, -1.01, -1.02], ["Al", -3.02, 1.0, -1.01], ["Al", -1.01, -3.03, 1.0], ["Al", 1.01, 3.03, 1.01], ["Al", 1.01, -3.03, -1.02], ["Al", -1.02, 3.02, -1.02], ["Al", -1.01, 1.0, -3.03], ["Al", -3.03, -1.02, 1.01], ["Al", 1.01, -1.02, -3.04]]}}}, "notes": {"on all the methods": ["Charges from +3 to −3 were calculated, in a supercell of 84 atoms whose images lie 9.9 Å apart. There, at one mean-value k-point, away from Γ, VASP relaxed 47 defect structures with PBEsol, and then, with r²SCAN, the best at each charge that the defect held. A relaxation stops, often at its first step in the second functional, once it is predicted to gain under 4 meV more in the first or 8 meV in the second (16 after its first step), and that gain is counted. One that runs out of steps may have up to 50 meV left. The size correction (after Kumagai and Oba) uses a static permittivity of 8.0. Of the structures in PBEsol, 16 began from random distortions, at charges of +2, +1, 0 and −1. Where PBEsol left other forms near the best there, the lowest few were relaxed in r²SCAN too. Last, two in PBEsol began from the best structure of a nearby charge. That stage found no clearly lower state that is counted.", "Only the nearest neighbours are listed, so longer bonds may be left out.", "Every value leaves out spin–orbit coupling, which in r²SCAN hardly changes the host's gap.", "The host was relaxed with its symmetry kept. On a coarser k-mesh that both codes took, VASP's gap with the supercell's PAW files differs from our DFT code's in HSE06 by −0.018 eV (−0.3%), and in DD-RSH-CAM by −0.079 eV (−0.9%). The conduction-band bottom is set by our DFT code's gap, so depths below it from VASP's cells would change by as much against VASP's own.", "DD-RSH-CAM's share of exact exchange comes from the electronic permittivity in r²SCAN, and wasn't made self-consistent. Fitted to the screening in the random-phase approximation on r²SCAN's bands, its inverse range is 1.50 Å⁻¹.", "The search can still miss a lower structure. In 91 settled defects of a random sample, twelve further random starting structures at each charge that they held lowered the least energy at some Fermi level by over 0.1 eV in 11, in r²SCAN's first supercell. The median of those falls was 0.4 eV (17% of the gap), and the largest 1.9 eV. Counting unstable charges too, 27 of 424 states fell by over 0.1 eV. This record's values include no such further random structures.", "To scale any error here, 0.1 eV is 1.4% of this crystal's gap in HSE06. The tests and other runs of ours that the methods' notes cite mostly used earlier builds of the programs."], "on r²SCAN": ["Aligned by the mean electrostatic potential, HSE06's valence-band top lies 0.86 eV below r²SCAN's, and its conduction-band bottom 0.11 eV above r²SCAN's, whose gap is 6.20 eV with the supercell's settings. Unless it is said below, a deep level stays put while those edges move, so its depth changes by that edge's shift.", "With r²SCAN, VASP also relaxed the states that are stable or nearly so in a larger supercell, of 182 atoms whose images lie 12.8 Å apart, and corrected them likewise. That changed their energies by −0.04 eV at +2, +0.02 eV at +1, 0.00 eV at 0 and 0.00 eV at −1. The results include those changes, while the structures and the relaxation that follows a capture are the first cell's. Any other charge takes the change of the nearest one that was repeated.", "At a charge of −1, it has 4 O at 2.01 Å, where Mg had 4 O at 1.94 Å. At a charge of 0, with one unpaired electron and 74% of the atoms' spin on one Cu, it has 4 O at 1.93 to 1.96 Å, where Mg had 4 O at 1.94 Å. At a charge of +1, with two unpaired electrons and 50% of the atoms' spin on one Cu, it has 4 O at 1.90 Å, where Mg had 4 O at 1.94 Å. At a charge of +2, with three unpaired electrons and 35% of the atoms' spin on one Cu, it has 4 O at 1.88 Å, where Mg had 4 O at 1.94 Å.", "Of that relaxation, 0.47 eV is the correction for the cell's size, mostly for the ions' polarisation beyond it. The motion and its forces are only those within the cell. By the forces that set off that motion, the phonons' mean energy is 87 meV, and so the Huang–Rhys factor is 11. That makes the band 0.67 eV wide at half its height in the cold, and 0.69 eV at 300 K. The two states' parabolas cross 2.7 eV up, which is the classical barrier to capture without light. Any error in HSE06's gap passes into these energies. Stiff modes rule the phonons' mean energy, so the Huang–Rhys factor is a lower bound. This isn't the light of a transition within Cu's own d or f shells, which wasn't calculated. The hole is taken from its band's edge, though by this method it first traps itself in this crystal, by 0.67 eV, which would lower the zero-phonon line by as much. In our tests of an earlier version of this method in GaN, emission peaks were 0.15 to 0.9 eV too low, or 4 to 26% of its gap.", "Where Cu has a partly filled d or f shell, its levels are less sure, since r²SCAN misplaces such a shell. At a charge of +3 a state with four unpaired electrons lay lowest in PBEsol, but had some of its charge in a band. So the one that was kept, with no unpaired electrons, may be an excited state, and that charge more stable than it seems.", "No formation energy is given at a charge of +3, where the spin that lay lowest in PBEsol had some of its charge in a band, so that the one that was kept may be an excited state.", "O₂ is taken as no richer than at 1000 K and 1 bar, and all else is at 0 K. With the Fermi level less than 1.16 eV above the valence-band top, or less than 2.63 eV below the conduction-band bottom, its energy is below zero, so it would form until it had pushed the Fermi level back.", "The level (+2/+1) lies inside r²SCAN's own valence band, and would leave the gap if it moved with that edge to HSE06's. By this method, the last hole at a charge of +2 is bound hardly more deeply, if at all, than one that traps itself in the perfect crystal, which gains 0.67 eV with its self-interaction avoided. So it may belong or pass to the host, and that charge may not be stable. HSE06 often makes so wide a gap too narrow, by a few tenths of an eV or, in the widest, by over 2 eV, so levels may lie further from one edge or both than is given, and one just inside the true gap may be missed. The edges' error also passes into the formation energies of charged states, and of those with a shallow or localised carrier.", "The chemical potentials rest on energies at 0 K in r²SCAN, by our DFT code, of the elements, the host and any competing phases, each relaxed within its symmetry and searched for lower magnetic states in small cells. Those phases were picked from lists of known and predicted crystals by earlier calculations and learned potentials' estimates, so one may have been missed. Unmeasured cells that seem to be only the host with a little of the guest weren't counted.", "The formation energy depends only on the difference between the two chemical potentials, and other pairs may give the same."], "on HSE06": ["Our DFT code then relaxed the perfect cell and seven of the defect's structures in HSE06, on the same lattice. The perfect cell's atoms hardly moved. The valence-band top and the gap of 7.18 eV are HSE06's by our DFT code for the crystal's own cell, whose atoms were relaxed likewise, but on a k-mesh and with its symmetry kept. That hardly changed the gap.", "At each structure's end our DFT code searched for a lower electronic state, with the net spin free. The atoms were held in that search, so it can miss a state that is lower only once they have moved. For the states that count it found none more than 0.03 eV lower.", "At a charge of +3 the defect was also relaxed from the structure and spin that it has in DD-RSH-CAM, which gave no clearly lower state that it holds tightly.", "With r²SCAN, VASP also relaxed the states that are stable or nearly so in a larger supercell, of 182 atoms whose images lie 12.8 Å apart, and corrected them likewise. That changed their energies by −0.04 eV at +2, +0.02 eV at +1, 0.00 eV at 0 and 0.00 eV at −1. HSE06 wasn't run in that cell, and its energies at those charges are given the same changes. Any other charge takes the change of the nearest one that was repeated.", "As the Fermi level rises through the gap, the defect's charge goes from +1 to 0, then −1. (+1/0) lies 0.96 eV above the valence-band top and 6.23 eV below the conduction-band bottom. (0/−1) lies 4.11 eV above the valence-band top and 3.07 eV below the conduction-band bottom.", "At a charge of −1, it has 4 O at 2.02 Å, where Mg had 4 O at 1.94 Å. At a charge of 0, with one unpaired electron and 82% of the atoms' spin on one Cu, it has 4 O at 1.92 to 1.96 Å, where Mg had 4 O at 1.94 Å. At a charge of +1, with two unpaired electrons and 54% of the atoms' spin on one Cu, it has 4 O at 1.88 Å, where Mg had 4 O at 1.94 Å.", "At a charge of +3 it can rearrange, but the best such structure that was found misses being stable by 0.27 eV where it comes nearest: it has 4 O at 1.76 to 1.93 Å, where Mg had 4 O at 1.94 Å (of which 1 O is now 2.41 Å away), and lies 1.0 Å off the site, and one O atom has moved 1.7 Å towards the defect's site, and two O have formed a bond of 1.42 Å.", "The defect's own relaxation in HSE06 gained 0.07 eV at +3, 0.05 eV at +2, 0.02 eV at +1, 0.01 eV at 0 and 0.01 eV at −1.", "At a charge of −1 the defect can capture a hole from the valence-band top, which frees 4.11 eV. The atoms then move, by 1.1 amu^½ Å in mass-weighted distance, and give 1.04 eV to phonons, so the emission peaks at 3.06 eV. Of that relaxation, 0.47 eV is the correction for the cell's size, mostly for the ions' polarisation beyond it. The motion and its forces are only those within the cell. By the forces that set off that motion, the phonons' mean energy is 88 meV, and so the Huang–Rhys factor is 12. That makes the band 0.71 eV wide at half its height in the cold, and 0.74 eV at 300 K. The two states' parabolas cross 2.3 eV up, which is the classical barrier to capture without light. Any error in HSE06's gap passes into these energies. Stiff modes rule the phonons' mean energy, so the Huang–Rhys factor is a lower bound. This isn't the light of a transition within Cu's own d or f shells, which wasn't calculated. This hybrid's light, as it's calculated here, wasn't checked against measurement.", "Where Cu has a partly filled d or f shell, its levels are less sure, since its starting structures and spins come from semilocal functionals, and a hybrid too can misplace such a shell.", "HSE06 often makes so wide a gap too narrow, by a few tenths of an eV or, in the widest, by over 2 eV, so levels may lie further from one edge or both than is given, and one just inside the true gap may be missed."], "on DD-RSH-CAM": ["Our DFT code then relaxed the perfect cell and eight of the defect's structures in DD-RSH-CAM, on the same lattice. The perfect cell's atoms moved by up to 0.01 Å, which gained 0.05 eV, and the defect's structures were given the same moves beforehand. The valence-band top and the gap of 9.24 eV are DD-RSH-CAM's by our DFT code for the crystal's own cell, whose atoms were relaxed likewise, but on a k-mesh and with its symmetry kept. That narrowed the gap by 0.02 eV. DD-RSH-CAM's share of exact exchange falls from 100% at short range to 34% at long range, which is the inverse of the crystal's electronic permittivity, and is half way between at 0.3 Å.", "At a charge of +3, some of the holes are in a bond between the host's own O atoms. In DD-RSH-CAM the lowest such bond that we found in the perfect crystal, calculated likewise, has its own level (+2/0) 1.51 eV above the valence-band top. The defect's state in DD-RSH-CAM lies 0.16 eV higher than it would with such holes in such bonds far away (by that bond's energy in the first supercell), so they are taken as the host's, and that method counts no charge from +3 up. Whether a charge more positive than +1 is stable isn't known.", "At each structure's end our DFT code searched for a lower electronic state, with the net spin free. The atoms were held in that search, so it can miss a state that is lower only once they have moved. At a charge of +3 the state that counts is that search's, with opposed moments and no net spin, and lies 0.97 eV below the state with no net spin from which the search began, which is part of its gain on relaxing.", "At a charge of +3 the defect was also relaxed from the structure and spin that it has in HSE06, which gave no clearly lower state that it holds tightly. At a charge of +2 the defect was also relaxed from the structure and spin that it has in HSE06, which gave no clearly lower state that it holds tightly.", "With r²SCAN, VASP also relaxed the states that are stable or nearly so in a larger supercell, of 182 atoms whose images lie 12.8 Å apart, and corrected them likewise. That changed their energies by −0.04 eV at +2, +0.02 eV at +1, 0.00 eV at 0 and 0.00 eV at −1. DD-RSH-CAM wasn't run in that cell, and its energies at those charges are given the same changes. Any other charge takes the change of the nearest one that was repeated.", "As the Fermi level rises through the gap, the defect's charge seems to go from +3 to +1, then 0, then −1. (+3/+1) isn't settled, and came out 1.43 eV above the valence-band top and 7.80 eV below the conduction-band bottom. It takes more than one electron at once (negative U), and there the charge +2 lies 0.50 eV higher. (+1/0) lies 1.62 eV above the valence-band top and 7.62 eV below the conduction-band bottom. (0/−1) lies 6.61 eV above the valence-band top and 2.63 eV below the conduction-band bottom.", "At a charge of −1, it has 4 O at 2.04 Å, where Mg had 4 O at 1.95 Å. At a charge of 0, with one unpaired electron and 93% of the atoms' spin on one Cu, it has 4 O at 1.93 to 1.98 Å, where Mg had 4 O at 1.95 Å. At a charge of +1, with two unpaired electrons and 71% of the atoms' spin on one Cu, it has 4 O at 1.86 to 1.89 Å, where Mg had 4 O at 1.95 Å. At a charge of +3, it has 4 O at 1.78 to 2.15 Å, where Mg had 4 O at 1.95 Å (of which 1 O is now 2.49 Å away), and lies 1.0 Å off the site, and one O atom has moved 1.6 Å towards the defect's site, and two O have formed a bond of 1.28 Å.", "The defect's own relaxation in DD-RSH-CAM gained 1.21 eV at +3, 0.54 eV at +2, 0.12 eV at +1, 0.02 eV at 0 and 0.04 eV at −1.", "At a charge of −1 the defect can capture a hole from the valence-band top, which frees 6.61 eV. The atoms then move, by 1.1 amu^½ Å in mass-weighted distance, and give 1.14 eV to phonons, so the emission peaks at 5.47 eV. Of that relaxation, 0.49 eV is the correction for the cell's size, mostly for the ions' polarisation beyond it. The motion and its forces are only those within the cell. By the forces that set off that motion, the phonons' mean energy is 88 meV, and so the Huang–Rhys factor is 13. That makes the band 0.75 eV wide at half its height in the cold, and 0.77 eV at 300 K. The two states' parabolas cross 6.6 eV up, which is the classical barrier to capture without light. Any error in DD-RSH-CAM's gap passes into these energies. Stiff modes rule the phonons' mean energy, so the Huang–Rhys factor is a lower bound. This isn't the light of a transition within Cu's own d or f shells, which wasn't calculated. This hybrid's light, as it's calculated here, wasn't checked against measurement.", "Where Cu has a partly filled d or f shell, its levels are less sure, since its starting structures and spins come from semilocal functionals, and a hybrid too can misplace such a shell.", "In our tests on oxides of Zn, Cd or main-group metals, DD-RSH-CAM's gap was usually wider than the measured one, in nine of them by 0.7 eV on average. So this gap may be too wide, and levels may lie nearer one edge or both than is given.", "The search can miss holes that are trapped on separate anions, and the hybrid was given a further start for them only where its notes say so, on one choice of atoms. So a state with several holes may lie lower than any here, by some tenths of an eV or more, which would move or add levels on the valence band's side.", "No charge more positive than +3 was calculated, though it may reach one, so a level may be missing, and the formation energy too high."]}, "run_times": ["HSE06 single point, with a search for lower states, in our DFT code, 2 runs (84 atoms): 163 to 1,309 s each on 8 vCPUs (AMD EPYC).", "HSE06 relaxation, with a search for lower states, in our DFT code, 8 runs (84 atoms): 75 to 2,410 s each on 8 vCPUs (AMD EPYC, Intel Xeon).", "HSE06 band edges of the host in our DFT code (14 atoms): 12 s on 16 vCPUs (AMD EPYC).", "HSE06 relaxation of the host's own cell in our DFT code (14 atoms): 20 s on 8 vCPUs (AMD EPYC).", "HSE06 band edges of the host in our DFT code (14 atoms): 80 s on 8 vCPUs (Intel Xeon).", "DD-RSH-CAM single point, with a search for lower states, in our DFT code, 2 runs (84 atoms): 335 to 7,237 s each on 8 vCPUs (AMD EPYC, Intel Xeon).", "DD-RSH-CAM relaxation, with a search for lower states, in our DFT code, 9 runs (84 atoms): 305 to 9,689 s each on 8 vCPUs (AMD EPYC, Intel Xeon).", "DD-RSH-CAM band edges of the host in our DFT code (14 atoms): 18 s on 16 vCPUs (AMD EPYC).", "DD-RSH-CAM relaxation of the host's own cell in our DFT code (14 atoms): 108 s on 8 vCPUs (Intel Xeon).", "DD-RSH-CAM band edges of the host in our DFT code (14 atoms): 52 s on 8 vCPUs (AMD EPYC).", "HSE06 single point of a reference in our DFT code, 2 runs (1 to 2 atoms): 24 to 38 s each on 8 vCPUs (AMD EPYC).", "r²SCAN single point, with a search for lower states, in our DFT code, 5 runs (84 atoms): 34 to 466 s each on 8 vCPUs (AMD EPYC, Intel Xeon).", "r²SCAN single point of a reference in our DFT code, 2 runs (1 to 2 atoms): 4 s each on 8 vCPUs (AMD EPYC).", "G₀W₀ of the host in our DFT code (14 atoms): 7 s on 16 vCPUs (AMD EPYC).", "G₀W₀ of a doped supercell in our DFT code (84 atoms): 133 s on 16 vCPUs (Intel Xeon)."]}